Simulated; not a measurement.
{"formula": "ZnAs2", "space_group": "P2_1/c", "property": "vacancy", "of": {"defect": "As vacancy", "site": ["As", "4e", 0.2434, 0.5082, 0.9364], "charge": 0}, "method": {"name": "r²SCAN supercell, relaxed in a fixed cell", "program": "dft", "known_error": "In 25 pure metals the vacancy's energy was 0.3 eV from the measured one on average and up to 1.1 eV off, and five vacancies other than O's in compounds with a gap were 0.2 to 1.1 eV too low; no alloy or metallic compound was checked, and of magnetic compounds only two oxides, whose O vacancies were 0.3 and 0.9 eV too high."}, "notes": ["It is in a supercell of 72 atoms that repeats every 11.1 Å.", "In the compound the chemical potential of As is at most its element's, and wherever it is lower, the vacancy costs less by as much.", "Only the neutral defect was calculated, though in a crystal with a gap a charged one may cost less.", "An element's sites are numbered in the order in which the structure lists them."], "structure": {"cell": {"a": 9.274, "b": 7.69, "c": 8.015, "beta": 102.48}, "sites": [["Zn", "4e", 0.0817, 0.2493, 0.3946], ["Zn", "4e", 0.3888, 0.6002, 0.2232], ["As", "4e", 0.067, 0.7442, 0.8924], ["As", "4e", 0.2377, 0.5127, 0.4329], ["As", "4e", 0.2434, 0.5082, 0.9364], ["As", "4e", 0.3852, 0.5759, 0.7194]], "relaxed_in": "r²SCAN", "starting_structure": "a measured one from the Crystallography Open Database"}, "values": {"formation_energy_with_its_atom_put_in_its_element_eV": 2.22, "the_same_with_no_atom_moved_eV": 2.85, "element_as": "black As (space group Cmce, not its usual form)", "change_of_net_moment_muB": 1.0}, "ground_state": {"method": "r²SCAN", "program": "dft", "energy_above_hull_meV_per_atom": 0, "magnetic_order": "none"}, "notes_on_the_results": {"notes": ["Of the sites that DFT relaxed, the cheapest is As3.", "Relaxing moves the nearest atoms: 2 As by 0.17 to 0.53 Å inwards; 2 Zn by 0.37 Å outwards on average. The only distance that shortens by 0.4 Å or more, to under 3.6 Å, is As–As, from 3.75 to 3.27 Å.", "The crystal's gap in r²SCAN is 0.52 eV, and the vacancy leaves no level deep in it, and no free electrons or holes.", "A learned potential (PET-OMat) gave DFT its first guesses. It also pushed the atoms around this vacancy to look for other minima, and found two low ones. None of those led DFT to a clearly lower form. From the undistorted crystal, DFT reached the same energy. Also relaxed: As2 from its first guess, 0.04 eV higher (its largest move is As's 0.51 Å and its shortest new contact is As–As at 3.29 Å); As1 from a pushed guess, 0.04 eV higher (its largest move is Zn's 1.79 Å and its shortest new contact is As–Zn at 2.45 Å); As1 from its first guess, 0.06 eV higher (its largest move is Zn's 1.81 Å and its shortest new contact is As–Zn at 2.43 Å); As4, 0.06 eV higher; As3 from a pushed guess, 0.18 eV higher; As2 from a pushed guess, 0.22 eV higher.", "The remaining notes are on the crystal's structure and ground state.", "At its size, the gap in r²SCAN is typically 20 to 40% too narrow, by our tests, and can be under half the real one."]}, "run_times": {"this_property": ["The learned potential PET-OMat, relaxations of a supercell with a vacancy (71 atoms, 4 defect positions): 1.7 min on 16 vCPUs (AMD EPYC).", "r²SCAN relaxation in a fixed cell, 19 runs (8 k-points): from 85 s (72 atoms, 5 steps) to 4.5 min (71 atoms, 11 steps) on 16 vCPUs (AMD EPYC), summing to 47 min.", "r²SCAN single point, 34 runs: from 27 s (24 atoms, 108 k-points) to 6.1 min (71 atoms, 36 k-points, spin-polarised) on 16 vCPUs (AMD EPYC), summing to 74 min.", "r²SCAN single point (24 atoms, 24 k-points): 30 s on 4 vCPUs (AMD EPYC).", "Together these used 33 vCPU-hours.", "Its runs, timed or not, include those on the perfect crystal, but not any shared ones behind its element's energy."]}}